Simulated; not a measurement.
{"formula": "Tl3Cr2PaS6", "space_group": "C2/m", "property": "band gap", "method": {"name": "HSE06, without phonons or spin–orbit coupling", "program": "dft", "known_error": "In our tests HSE06 left no gap in two magnets that are measured to have one of about 1 eV or more."}, "notes": ["The calculation keeps the crystal's symmetry, so it could miss a gap that needs orbitals or charges to order, or atoms to pair.", "The remaining notes are on the crystal's structure and ground state.", "Few compounds of Pa have been made, so a missing competing phase is likelier than usual.", "Without a U, r²SCAN can turn an insulating sulfide or selenide with moments into a metal, as r²SCAN did GaV₄S₈ in our tests, though most such metals had no gap in HSE06 either.", "r²SCAN can give a metal moments that are too large, or that the real one lacks, and can choose the wrong order."], "caution": "The crystal's structure or ground state is in some doubt; see the notes after the results.", "values": {"band_gap_eV": 0.0}, "structure": {"cell": {"a": 6.214, "b": 10.821, "c": 8.806, "beta": 107.78}, "sites": [["Tl", "2a", 0, 0, 0], ["Tl", "4g", 0, 0.3244, 0], ["Cr", "4h", 0, 0.1665, 0.5], ["Pa", "2d", 0, 0.5, 0.5], ["S", "4i", 0.2118, 0, 0.6679], ["S", "8j", 0.2472, 0.1801, 0.3331]], "relaxed_in": "r²SCAN", "starting_structure": "a calculated one from the Alexandria database"}, "ground_state": {"method": "r²SCAN", "program": "dft", "energy_above_hull_meV_per_atom": 26, "band_gap_eV": 0.0, "band_gap_with_spin_orbit_eV": 0.0, "magnetic_order": "antiferromagnetic", "kind_of_order_is_decided_in_this_method": false}, "notes_on_the_results": {"notes": ["The remaining notes are on the crystal's structure and ground state.", "The magnetic order is undecided, since the lowest states are too close to rank with confidence."]}, "run_times": {"this_property": ["HSE06 single point with band energies, 2 runs (24 atoms, 30 k-points, bands at 14 k-points, spin-polarised): 17 to 31 min each on 32 vCPUs.", "PBEsol+U single point, 7 runs (24 atoms, 9 k-points, spin-polarised): 31 to 70 s each on 4 vCPUs (Intel Xeon), summing to 6.0 min.", "PBEsol+U search for the lowest filling of the orbitals (24 atoms, 9 k-points, spin-polarised, light settings): 7.3 min on 4 vCPUs (Intel Xeon).", "HSE06 single point with band energies, with its SCF unconverged, 4 runs (24 atoms, 30 k-points, bands at 14 k-points, spin-polarised): 2.3 to 5.5 min each on 32 vCPUs (AMD EPYC), summing to 13 min.", "Together these used 34 vCPU-hours."]}}